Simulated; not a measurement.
{"material": "VPt₂ on AlGaAs₂(001)", "family": "metallic compounds on III–V and II–VI semiconductors", "design": {"semiconductor": "AlGaAs2", "face": "(001)", "contact": "VPt2"}, "name": "VPt₂ on AlGaAs₂(001)", "semiconductor": "AlGaAs2", "semiconductor_face": "(001)", "contact": "VPt2", "contact_structure": "relaxed from COD 1538092", "contact_space_group": "Immm", "spin": "none, so any magnetic order is left out", "terminating_element": null, "segregated_element": null, "method": "Periodic cells of alternating semiconductor and contact, each with two interfaces and its own orientation of the contact, which takes the strain. The learned potential PET-MAD chose each cell's endings and arrangement. Our DFT code then relaxed all but the semiconductor's middle in r²SCAN (PAW, 480 eV). A barrier joins r²SCAN's Fermi level to the bulk's HSE06 band edges through the electrostatic potential in that middle, with spin–orbit coupling in the valence edge. It and the interface energy are means of the cell's two interfaces. The interface energy is against the bulk semiconductor and the strained contact, whose strain energy is the learned potential's, at the chemical potentials given, which are in the middle of any range that is left free, and against the pure element for any added atoms. That with no reservoir has each cell at the potentials that favour it least, of those that the two crystals allow with the difference between the two mixed elements held as given. A relaxation has settled once its forces are under 0.12 eV/Å and the next step promises under 0.03 eV, or once they are under 0.35 eV/Å and two steps have gained under 0.03 eV.", "check_against_measurements": {"summary": "This method failed its comparison with measurements on such contacts. Against 47 published barriers of cleanly laid contacts on III–V crystals, nearly all pure metals and two on an antimony-covered face, it was 0.30 eV off (root mean square), and 0.19 eV too low on average. The difference between two contacts on one crystal was 0.22 eV off, which is worse than the 0.17 eV of predicting none, though the difference between two semiconductors under one metal did beat that. These compounds, the ordered alloys and interface energies are unchecked. So these values are this method's, and aren't known to be a real contact's.", "properties": {}}, "notes": ["arsenic's chemical potential is against its layers as r²SCAN relaxed them, which lie much further apart than in grey arsenic", "every interface is clean and at 0 K; the search lets the outer 3 to 4 Å of each crystal mix, which for a reactive metal can take up most or all of the contact, as that may be only 11 Å thick", "the search is short and can miss the lowest arrangement, and the barriers have no image lowering or band bending", "the k-mesh is shifted to leave out the zone's centre, so states at a band's very edge aren't sampled; a negative barrier means that the Fermi level lies in the band, and its size is rough", "VASP supplied the band edges' small steps from the k-mesh to the true extrema, and the spin–orbit shift", "the two mixed elements' chemical potentials differ as the energies of formation of AlAs and GaAs do, or as nearly as the contact allows", "AlGaAs₂ is an ordered crystal, which stands for the alloy with equal parts", "a parent compound's calculated gap is 0.2 to 0.4 eV too narrow, so this crystal's is probably narrower than the real alloy's"], "caution": "Some of these results are doubtful; see the notes after them.", "electron_barrier_eV": 0.98, "hole_barrier_eV": 0.76, "hse06_band_gap_eV": 1.74, "interface_energy_J_per_m2": 0.74, "interface_energy_with_no_reservoir_J_per_m2": 1.43, "values_are": "means over the cells", "cells_without_a_result": 0, "barrier_standard_error_eV": 0.09, "barrier_standard_error_is": "from these cells' scatter", "chemical_potentials_against_the_elements_eV": {"Al": -0.79, "Ga": -0.45, "As": -0.45, "V": -0.9, "Pt": -0.45}, "cells": [{"contact_face": "(001)", "contact_strains_percent": [4.5, -0.5], "area_angstrom2": 96.7, "formula": "Al31As47Ga25Pt65V27", "electron_barrier_eV": 1.15, "hole_barrier_eV": 0.59, "interface_energy_J_per_m2": 0.61, "rough_electron_barriers_at_the_semiconductors_upper_and_lower_faces_from_the_field_in_its_middle_eV": [1.29, 1.01], "k_mesh": [4, 2, 1], "largest_force_eV_per_angstrom": 0.073, "relaxation_settled": true, "thickest_mixed_layer_angstrom": 1.7, "contact_atoms": 92, "contact_atoms_over_3.6_angstrom_from_the_semiconductors": 51, "structure_from_the_learned_potential": {"lattice_angstrom": [[8.029, 0.0, 0.0], [0.0, 12.044, 0.0], [-1.831, 4.814, 38.072]], "species": ["V", "V", "V", "V", "V", "V", "V", "V", "V", "Pt", "Pt", "Pt", "Pt", "Pt", "Pt", "Pt", "Pt", "Pt", "Pt", "Ga", "Pt", "Al", "Al", "Pt", "Al", "Al", "Pt", "Al", "Al", "Pt", "As", "As", "As", "As", "As", "As", "Ga", "Ga", "Ga", "Ga", "Ga", "Ga", "As", "As", "As", "As", "As", "As", "Al", "Al", "Al", "Al", "Al", "Al", "As", "As", "As", "As", "As", "As", "Ga", "Ga", "Ga", "Ga", "Ga", "Ga", "As", "As", "As", "As", "As", "As", "Al", "Al", "Al", "Al", "Al", "Al", "As", "As", "As", "As", "As", "As", "Ga", "Ga", "Ga", "Ga", "Ga", "Ga", "As", "As", "As", "As", "As", "As", "Al", "Al", "Al", "Al", "Al", "Al", "As", "As", "As", "As", "As", "As", "Ga", "Ga", "Ga", "Ga", "Ga", "Ga", "As", "As", "As", "As", "As", "Pt", "Pt", "Pt", "Al", "Pt", "Pt", "Al", "Al", "Al", "Al", "Pt", "Al", "Al", "Pt", "Pt", "Pt", "Pt", "Pt", "Pt", "Pt", "Pt", "Pt", "V", "V", "V", "V", "V", "V", "V", "V", "V", "Pt", "Pt", "Pt", "Pt", "Pt", "Pt", "Pt", "Pt", "Pt", "Pt", "Pt", "Pt", "Pt", "Pt", "Pt", "Pt", "Pt", "Pt", "V", "V", "V", "V", "V", "V", "V", "V", "V", "Pt", "Pt", "Pt", "Pt", "Pt", "Pt", "Pt", "Pt", "Pt", "Pt", "Pt", "Pt", "Pt", "Pt", "Pt", "Pt", "Pt", "Pt"], "cartesian_positions_angstrom": [[0.572, 7.767, -13.74], [7.695, 10.721, -13.716], [6.055, 3.754, -13.732], [5.065, 6.78, -13.703], [3.293, 11.846, -13.703], [1.608, 5.225, -13.624], [6.907, 1.218, -13.554], [2.468, 2.691, -13.543], [4.143, 9.266, -13.547], [4.657, 1.951, -12.27], [0.269, 3.467, -12.22], [1.62, 9.597, -12.196], [5.394, 11.378, -12.205], [2.756, 7.086, -12.173], [4.162, 4.739, -12.158], [6.588, 8.742, -12.134], [6.857, 5.888, -12.134], [2.659, 0.189, -11.338], [7.958, 11.486, -11.289], [0.565, 7.59, -10.997], [4.092, 9.209, -10.92], [6.108, 3.649, -10.927], [5.039, 6.884, -10.696], [2.652, 2.912, -10.657], [0.657, 1.602, -10.628], [2.292, 5.39, -10.328], [6.082, 1.258, -10.06], [6.117, 10.32, -9.986], [2.001, 10.325, -9.848], [0.254, 4.13, -9.489], [7.588, 6.434, -9.087], [4.101, 2.088, -8.795], [3.935, 6.1, -8.572], [8.035, 10.027, -8.434], [4.063, 10.039, -8.442], [7.748, 1.794, -8.356], [4.153, 4.047, -7.241], [4.001, 0.135, -7.229], [-0.038, 7.942, -7.118], [3.958, 8.011, -7.059], [8.073, 3.953, -7.05], [0.013, 11.9, -6.901], [5.953, 0.007, -5.66], [6.059, 4.038, -5.675], [5.997, 8.015, -5.665], [2.077, 0.011, -5.654], [2.108, 4.003, -5.732], [1.954, 8.014, -5.661], [6.022, 10.037, -4.256], [6.022, 2.007, -4.256], [6.022, 6.022, -4.256], [2.007, 10.037, -4.256], [2.007, 2.007, -4.256], [2.007, 6.022, -4.256], [0.0, 10.037, -2.844], [0.0, 2.007, -2.844], [0.0, 6.022, -2.844], [4.015, 10.037, -2.844], [4.015, 2.007, -2.844], [4.015, 6.022, -2.844], [0.0, 0.0, -1.422], [8.029, 4.015, -1.422], [8.029, 8.029, -1.422], [4.015, 12.044, -1.422], [4.015, 4.015, -1.422], [4.015, 8.029, -1.422], [6.022, 0.0, 0.0], [6.022, 4.015, 0.0], [6.022, 8.029, 0.0], [2.007, 0.0, 0.0], [2.007, 4.015, 0.0], [2.007, 8.029, 0.0], [6.022, 10.037, 1.411], [6.022, 2.007, 1.411], [6.022, 6.022, 1.411], [2.007, 10.037, 1.411], [2.007, 2.007, 1.411], [2.007, 6.022, 1.411], [0.0, 10.037, 2.822], [0.0, 2.007, 2.822], [0.0, 6.022, 2.822], [4.015, 10.037, 2.822], [4.015, 2.007, 2.822], [4.015, 6.022, 2.822], [0.0, 0.0, 4.245], [8.029, 4.015, 4.245], [8.029, 8.029, 4.245], [4.015, 12.044, 4.245], [4.015, 4.015, 4.245], [4.015, 8.029, 4.245], [6.032, -0.037, 5.692], [6.026, 4.055, 5.693], [6.026, 8.017, 5.636], [1.998, -0.006, 5.687], [2.001, 4.025, 5.661], [2.007, 8.014, 5.652], [6.034, 2.011, 7.041], [1.974, 2.029, 7.067], [2.013, 9.999, 7.082], [1.995, 6.024, 7.091], [6.061, 9.957, 7.1], [6.024, 6.089, 7.13], [4.013, 2.075, 8.43], [4.032, 9.978, 8.476], [3.983, 6.157, 8.496], [8.002, 2.026, 8.516], [0.014, 6.073, 8.546], [0.037, 9.785, 8.521], [7.973, 11.901, 9.668], [4.013, 0.031, 9.74], [4.085, 4.114, 9.807], [7.92, 4.078, 9.956], [3.733, 8.101, 10.143], [0.383, 7.85, 10.341], [2.023, 11.654, 11.114], [6.024, 11.918, 11.144], [2.04, 4.191, 11.14], [5.956, 7.792, 11.349], [5.906, 4.294, 11.428], [2.208, 6.599, 11.884], [2.016, 9.266, 11.973], [5.833, 9.93, 12.504], [0.845, 1.2, 12.725], [2.693, 2.629, 12.933], [5.258, 6.115, 13.1], [4.036, 8.318, 13.349], [3.183, 11.277, 13.456], [0.048, 10.235, 13.462], [5.806, 2.911, 13.444], [6.69, 0.525, 13.439], [0.638, 7.485, 13.522], [1.587, 4.703, 13.606], [6.561, 8.241, 14.726], [7.524, 5.546, 14.74], [4.215, 1.225, 14.743], [8.068, 2.725, 14.742], [2.821, 6.645, 14.818], [3.991, 4.12, 14.838], [2.088, 9.382, 14.848], [1.136, 12.059, 14.913], [5.211, 10.667, 14.987], [6.759, 0.631, 16.212], [5.099, 6.148, 16.168], [7.678, 10.171, 16.339], [2.341, 2.222, 16.284], [5.955, 3.344, 16.311], [1.486, 4.629, 16.344], [0.627, 7.334, 16.36], [4.2, 8.61, 16.373], [3.211, 11.423, 16.449], [6.429, 8.066, 17.501], [2.846, 6.698, 17.537], [7.244, 5.365, 17.487], [5.483, 10.738, 17.622], [1.913, 9.392, 17.55], [4.587, 1.39, 17.499], [0.984, 12.099, 17.592], [3.738, 4.066, 17.536], [0.102, 2.678, 17.505], [4.158, 8.716, 19.028], [0.605, 7.366, 19.006], [5.072, 6.07, 19.025], [3.241, 11.423, 19.048], [7.729, 10.062, 19.041], [2.361, 2.058, 19.005], [6.783, 0.705, 19.048], [1.453, 4.694, 18.996], [5.939, 3.383, 19.009], [1.942, 9.391, 20.379], [6.416, 8.034, 20.356], [2.838, 6.646, 20.359], [1.006, 12.106, 20.368], [5.486, 10.701, 20.388], [0.113, 2.688, 20.351], [4.567, 1.442, 20.363], [7.278, 5.399, 20.35], [3.698, 4.076, 20.352], [4.175, 8.698, 21.7], [0.612, 7.387, 21.684], [5.083, 6.047, 21.718], [3.268, 11.409, 21.719], [7.738, 10.063, 21.719], [2.337, 2.037, 21.686], [6.789, 0.695, 21.71], [1.433, 4.696, 21.668], [5.94, 3.404, 21.682], [1.951, 9.388, 23.189], [6.45, 8.021, 23.193], [2.813, 6.682, 23.144], [1.012, 12.098, 23.164], [5.485, 10.678, 23.19], [0.094, 2.721, 23.199], [4.587, 1.417, 23.184], [7.312, 5.406, 23.3], [3.668, 4.047, 23.146]]}, "structure_relaxed_in_r2scan": {"lattice_angstrom": [[8.029, 0.0, 0.0], [0.0, 12.044, 0.0], [-1.825, 4.826, 38.052]], "species": ["V", "V", "V", "V", "V", "V", "V", "V", "V", "Pt", "Pt", "Pt", "Pt", "Pt", "Pt", "Pt", "Pt", "Pt", "Pt", "Ga", "Pt", "Al", "Al", "Pt", "Al", "Al", "Pt", "Al", "Al", "Pt", "As", "As", "As", "As", "As", "As", "Ga", "Ga", "Ga", "Ga", "Ga", "Ga", "As", "As", "As", "As", "As", "As", "Al", "Al", "Al", "Al", "Al", "Al", "As", "As", "As", "As", "As", "As", "Ga", "Ga", "Ga", "Ga", "Ga", "Ga", "As", "As", "As", "As", "As", "As", "Al", "Al", "Al", "Al", "Al", "Al", "As", "As", "As", "As", "As", "As", "Ga", "Ga", "Ga", "Ga", "Ga", "Ga", "As", "As", "As", "As", "As", "As", "Al", "Al", "Al", "Al", "Al", "Al", "As", "As", "As", "As", "As", "As", "Ga", "Ga", "Ga", "Ga", "Ga", "Ga", "As", "As", "As", "As", "As", "Pt", "Pt", "Pt", "Al", "Pt", "Pt", "Al", "Al", "Al", "Al", "Pt", "Al", "Al", "Pt", "Pt", "Pt", "Pt", "Pt", "Pt", "Pt", "Pt", "Pt", "V", "V", "V", "V", "V", "V", "V", "V", "V", "Pt", "Pt", "Pt", "Pt", "Pt", "Pt", "Pt", "Pt", "Pt", "Pt", "Pt", "Pt", "Pt", "Pt", "Pt", "Pt", "Pt", "Pt", "V", "V", "V", "V", "V", "V", "V", "V", "V", "Pt", "Pt", "Pt", "Pt", "Pt", "Pt", "Pt", "Pt", "Pt", "Pt", "Pt", "Pt", "Pt", "Pt", "Pt", "Pt", "Pt", "Pt"], "cartesian_positions_angstrom": [[0.581, 7.802, -13.727], [7.698, 10.731, -13.699], [6.032, 3.719, -13.712], [5.057, 6.771, -13.701], [3.284, 11.824, -13.69], [1.609, 5.175, -13.583], [6.879, 1.215, -13.561], [2.441, 2.662, -13.549], [4.145, 9.241, -13.525], [4.667, 1.924, -12.271], [0.224, 3.451, -12.236], [1.66, 9.621, -12.209], [5.42, 11.357, -12.216], [2.727, 7.067, -12.19], [4.148, 4.725, -12.154], [6.551, 8.746, -12.167], [6.858, 5.889, -12.113], [2.68, 0.177, -11.315], [7.96, 11.465, -11.264], [0.556, 7.644, -11.008], [4.086, 9.217, -10.951], [6.097, 3.64, -10.921], [4.996, 6.878, -10.728], [2.643, 2.903, -10.685], [0.646, 1.604, -10.663], [2.282, 5.39, -10.316], [6.068, 1.258, -10.065], [6.105, 10.301, -9.984], [1.999, 10.277, -9.842], [0.237, 4.138, -9.502], [7.613, 6.441, -9.112], [4.092, 2.1, -8.808], [3.937, 6.112, -8.576], [8.024, 10.042, -8.427], [4.054, 10.03, -8.431], [7.765, 1.796, -8.366], [4.16, 4.048, -7.246], [4.007, 0.136, -7.239], [-0.05, 7.947, -7.117], [3.956, 8.01, -7.051], [8.08, 3.95, -7.054], [0.02, 11.914, -6.888], [5.949, 0.013, -5.664], [6.061, 4.037, -5.683], [5.992, 8.015, -5.665], [2.088, 0.012, -5.654], [2.117, 4.007, -5.736], [1.948, 8.015, -5.666], [6.022, 10.037, -4.256], [6.022, 2.007, -4.256], [6.022, 6.022, -4.256], [2.007, 10.037, -4.256], [2.007, 2.007, -4.256], [2.007, 6.022, -4.256], [0.0, 10.037, -2.844], [0.0, 2.007, -2.844], [0.0, 6.022, -2.844], [4.015, 10.037, -2.844], [4.015, 2.007, -2.844], [4.015, 6.022, -2.844], [0.0, 0.0, -1.422], [8.029, 4.015, -1.422], [8.029, 8.029, -1.422], [4.015, 12.044, -1.422], [4.015, 4.015, -1.422], [4.015, 8.029, -1.422], [6.022, 0.0, 0.0], [6.022, 4.015, 0.0], [6.022, 8.029, 0.0], [2.007, 0.0, 0.0], [2.007, 4.015, 0.0], [2.007, 8.029, 0.0], [6.022, 10.037, 1.411], [6.022, 2.007, 1.411], [6.022, 6.022, 1.411], [2.007, 10.037, 1.411], [2.007, 2.007, 1.411], [2.007, 6.022, 1.411], [0.0, 10.037, 2.822], [0.0, 2.007, 2.822], [0.0, 6.022, 2.822], [4.015, 10.037, 2.822], [4.015, 2.007, 2.822], [4.015, 6.022, 2.822], [0.0, 0.0, 4.245], [8.029, 4.015, 4.245], [8.029, 8.029, 4.245], [4.015, 12.044, 4.245], [4.015, 4.015, 4.245], [4.015, 8.029, 4.245], [6.034, -0.041, 5.688], [6.024, 4.053, 5.689], [6.025, 8.022, 5.636], [2.001, -0.009, 5.689], [2.005, 4.024, 5.657], [2.012, 8.016, 5.646], [6.04, 2.004, 7.046], [1.983, 2.031, 7.076], [2.026, 9.996, 7.092], [1.996, 6.023, 7.089], [6.074, 9.96, 7.119], [6.02, 6.09, 7.133], [4.026, 2.08, 8.44], [4.046, 9.994, 8.502], [3.982, 6.178, 8.514], [8.01, 2.013, 8.521], [0.015, 6.062, 8.541], [0.06, 9.754, 8.541], [7.996, 11.879, 9.677], [4.021, 0.052, 9.773], [4.084, 4.119, 9.822], [7.909, 4.064, 9.955], [3.754, 8.139, 10.179], [0.383, 7.814, 10.353], [2.026, 11.691, 11.147], [6.061, 11.964, 11.155], [2.027, 4.203, 11.121], [5.998, 7.8, 11.321], [5.909, 4.292, 11.44], [2.199, 6.599, 11.906], [2.066, 9.28, 12.007], [5.834, 9.947, 12.476], [0.865, 1.23, 12.749], [2.716, 2.668, 12.897], [5.253, 6.132, 13.101], [4.029, 8.344, 13.418], [3.175, 11.246, 13.472], [0.026, 10.245, 13.45], [5.774, 2.924, 13.463], [6.694, 0.557, 13.487], [0.611, 7.458, 13.507], [1.569, 4.701, 13.61], [6.578, 8.223, 14.754], [7.478, 5.528, 14.75], [4.165, 1.198, 14.72], [8.076, 2.738, 14.756], [2.794, 6.638, 14.831], [4.006, 4.15, 14.817], [1.962, 9.326, 14.867], [1.137, 12.058, 14.912], [5.238, 10.663, 14.967], [6.767, 0.609, 16.189], [5.077, 6.188, 16.137], [7.669, 10.185, 16.343], [2.34, 2.196, 16.289], [5.95, 3.356, 16.319], [1.466, 4.649, 16.328], [0.614, 7.292, 16.349], [4.186, 8.638, 16.354], [3.228, 11.373, 16.413], [6.417, 8.068, 17.496], [2.841, 6.703, 17.52], [7.22, 5.356, 17.5], [5.477, 10.728, 17.618], [1.902, 9.383, 17.542], [4.593, 1.382, 17.475], [1.0, 12.117, 17.575], [3.722, 4.054, 17.515], [0.105, 2.694, 17.504], [4.144, 8.708, 19.016], [0.588, 7.361, 18.995], [5.046, 6.067, 19.02], [3.241, 11.427, 19.029], [7.732, 10.065, 19.03], [2.368, 2.067, 18.979], [6.79, 0.7, 19.036], [1.454, 4.707, 18.982], [5.923, 3.377, 18.996], [1.927, 9.426, 20.379], [6.398, 8.062, 20.348], [2.817, 6.668, 20.356], [1.013, 12.096, 20.364], [5.492, 10.69, 20.385], [0.115, 2.643, 20.334], [4.574, 1.414, 20.351], [7.266, 5.413, 20.319], [3.691, 4.068, 20.342], [4.165, 8.695, 21.698], [0.588, 7.384, 21.669], [5.077, 6.053, 21.7], [3.286, 11.413, 21.716], [7.735, 10.06, 21.72], [2.34, 2.038, 21.657], [6.796, 0.691, 21.698], [1.412, 4.684, 21.657], [5.941, 3.418, 21.669], [1.958, 9.39, 23.186], [6.426, 8.009, 23.176], [2.788, 6.673, 23.115], [1.019, 12.097, 23.151], [5.496, 10.684, 23.208], [0.084, 2.729, 23.171], [4.596, 1.428, 23.161], [7.299, 5.407, 23.291], [3.667, 4.058, 23.13]]}}, {"contact_face": "(001)", "contact_strains_percent": [4.3, -0.3], "area_angstrom2": 64.5, "formula": "Al21As32Ga16Pt44V18", "electron_barrier_eV": 0.76, "hole_barrier_eV": 0.98, "interface_energy_J_per_m2": 0.73, "rough_electron_barriers_at_the_semiconductors_upper_and_lower_faces_from_the_field_in_its_middle_eV": [0.81, 0.71], "k_mesh": [6, 2, 1], "largest_force_eV_per_angstrom": 0.185, "relaxation_settled": true, "thickest_mixed_layer_angstrom": 1.6, "contact_atoms": 62, "contact_atoms_over_3.6_angstrom_from_the_semiconductors": 37, "structure_from_the_learned_potential": {"lattice_angstrom": [[4.015, 4.015, 0.0], [-8.029, 8.029, 0.0], [3.157, -3.77, 38.358]], "species": ["V", "V", "V", "V", "V", "V", "Pt", "Pt", "Pt", "Pt", "Pt", "Pt", "Pt", "Pt", "Al", "Al", "Al", "Al", "Al", "Pt", "As", "As", "As", "As", "Ga", "Ga", "Ga", "Ga", "As", "As", "As", "As", "Al", "Al", "Al", "Al", "As", "As", "As", "As", "Ga", "Ga", "Ga", "Ga", "As", "As", "As", "As", "Al", "Al", "Al", "Al", "As", "As", "As", "As", "Ga", "Ga", "Ga", "Ga", "As", "As", "As", "As", "Al", "Al", "Al", "Al", "As", "As", "As", "As", "Ga", "Ga", "Ga", "Ga", "As", "As", "As", "As", "Pt", "Al", "Pt", "Al", "Pt", "Pt", "Al", "Al", "Pt", "Pt", "Pt", "Pt", "Pt", "Pt", "Pt", "V", "V", "V", "V", "V", "V", "Pt", "Pt", "Pt", "Pt", "Pt", "Pt", "Pt", "Pt", "Pt", "Pt", "Pt", "Pt", "V", "V", "V", "V", "V", "V", "Pt", "Pt", "Pt", "Pt", "Pt", "Pt", "Pt", "Pt", "Pt", "Pt", "Pt", "Pt"], "cartesian_positions_angstrom": [[2.103, 5.82, -13.764], [-2.46, 6.342, -13.701], [-5.231, 9.192, -13.614], [0.102, 3.801, -13.746], [-3.279, 11.178, -13.605], [-0.438, 8.373, -13.678], [-0.084, 6.026, -12.202], [0.125, 1.71, -12.12], [-2.096, 3.983, -12.084], [2.09, 3.819, -11.94], [-2.123, 8.062, -11.777], [-4.071, 5.982, -11.74], [-5.953, 7.85, -11.527], [-4.011, 9.943, -11.446], [-0.05, 3.916, -10.748], [1.963, 5.966, -10.456], [-1.965, 6.064, -10.309], [1.88, 1.924, -10.077], [-1.953, 9.812, -9.95], [-0.056, 0.245, -9.615], [-0.163, 2.526, -8.698], [0.024, 5.999, -8.665], [-3.916, 5.964, -8.612], [-4.085, 9.822, -8.583], [0.029, 7.993, -7.181], [-4.019, 11.923, -7.164], [-4.009, 7.854, -7.051], [-0.006, 4.226, -6.95], [-1.967, 8.017, -5.701], [-6.051, 8.023, -5.706], [2.054, 4.025, -5.678], [-2.046, 4.02, -5.652], [-2.007, 6.022, -4.256], [-2.007, 10.037, -4.256], [2.007, 2.007, -4.256], [2.007, 6.022, -4.256], [0.0, 6.022, -2.844], [-4.015, 6.022, -2.844], [-4.015, 10.037, -2.844], [0.0, 2.007, -2.844], [0.0, 8.029, -1.422], [-4.015, 8.029, -1.422], [0.0, 0.0, -1.422], [0.0, 4.015, -1.422], [-2.007, 8.029, 0.0], [-6.022, 8.029, 0.0], [2.007, 4.015, 0.0], [-2.007, 4.015, 0.0], [-2.007, 6.022, 1.411], [-2.007, 10.037, 1.411], [2.007, 2.007, 1.411], [2.007, 6.022, 1.411], [0.0, 6.022, 2.822], [-4.015, 6.022, 2.822], [-4.015, 10.037, 2.822], [0.0, 2.007, 2.822], [0.0, 8.029, 4.245], [-4.015, 8.029, 4.245], [0.0, 0.0, 4.245], [0.0, 4.015, 4.245], [-2.007, 8.004, 5.659], [-6.02, 8.029, 5.66], [1.994, 4.043, 5.701], [-1.996, 3.999, 5.684], [-2.004, 10.017, 7.029], [-6.014, 10.036, 7.06], [-1.948, 6.006, 7.081], [1.951, 6.048, 7.155], [-3.998, 5.967, 8.392], [0.013, 1.97, 8.493], [-3.989, 10.033, 8.479], [-0.051, 6.118, 8.653], [-4.149, 7.955, 9.742], [0.106, 3.984, 9.868], [-4.008, 12.015, 9.941], [-4.119, 4.22, 10.122], [-1.96, 3.823, 11.306], [-5.978, 7.689, 11.321], [2.057, 3.931, 11.401], [-2.675, 7.682, 11.778], [-4.985, 5.338, 12.296], [-6.095, 9.854, 12.794], [1.729, 5.932, 12.86], [-0.141, 4.326, 12.967], [-2.236, 5.653, 13.106], [-4.533, 8.005, 13.455], [-0.31, 7.305, 13.645], [-2.834, 9.808, 13.906], [0.061, 2.272, 14.3], [-2.186, 3.588, 15.034], [-6.885, 7.988, 15.082], [-4.462, 5.538, 15.137], [-5.129, 10.256, 15.128], [-2.437, 7.507, 15.23], [0.462, 5.106, 15.23], [2.69, 4.684, 16.497], [-4.738, 8.002, 16.57], [-0.144, 7.337, 16.678], [-2.758, 9.955, 16.673], [0.677, 2.748, 16.655], [-2.026, 5.431, 16.72], [-2.422, 7.699, 17.943], [0.297, 5.01, 17.888], [-5.081, 10.388, 17.844], [-4.402, 5.69, 17.874], [-1.704, 2.995, 17.763], [-7.081, 8.383, 17.818], [-2.042, 5.324, 19.36], [0.605, 2.68, 19.356], [-4.762, 8.05, 19.332], [-0.029, 7.354, 19.354], [2.634, 4.698, 19.327], [-2.74, 10.067, 19.332], [-1.733, 3.014, 20.689], [-7.086, 8.375, 20.644], [-4.38, 5.677, 20.672], [0.288, 5.023, 20.689], [-5.084, 10.388, 20.643], [-2.381, 7.68, 20.674], [-2.02, 5.331, 22.055], [0.56, 2.728, 22.033], [-4.704, 8.004, 21.991], [-0.03, 7.328, 22.05], [2.579, 4.739, 22.019], [-2.697, 10.01, 21.987], [-1.744, 3.03, 23.69], [-7.073, 8.359, 23.425], [-4.381, 5.678, 23.512], [0.291, 5.017, 23.704], [-5.071, 10.377, 23.384], [-2.389, 7.7, 23.566]]}, "structure_relaxed_in_r2scan": {"lattice_angstrom": [[4.015, 4.015, 0.0], [-8.029, 8.029, 0.0], [3.115, -3.696, 38.293]], "species": ["V", "V", "V", "V", "V", "V", "Pt", "Pt", "Pt", "Pt", "Pt", "Pt", "Pt", "Pt", "Al", "Al", "Al", "Al", "Al", "Pt", "As", "As", "As", "As", "Ga", "Ga", "Ga", "Ga", "As", "As", "As", "As", "Al", "Al", "Al", "Al", "As", "As", "As", "As", "Ga", "Ga", "Ga", "Ga", "As", "As", "As", "As", "Al", "Al", "Al", "Al", "As", "As", "As", "As", "Ga", "Ga", "Ga", "Ga", "As", "As", "As", "As", "Al", "Al", "Al", "Al", "As", "As", "As", "As", "Ga", "Ga", "Ga", "Ga", "As", "As", "As", "As", "Pt", "Al", "Pt", "Al", "Pt", "Pt", "Al", "Al", "Pt", "Pt", "Pt", "Pt", "Pt", "Pt", "Pt", "V", "V", "V", "V", "V", "V", "Pt", "Pt", "Pt", "Pt", "Pt", "Pt", "Pt", "Pt", "Pt", "Pt", "Pt", "Pt", "V", "V", "V", "V", "V", "V", "Pt", "Pt", "Pt", "Pt", "Pt", "Pt", "Pt", "Pt", "Pt", "Pt", "Pt", "Pt"], "cartesian_positions_angstrom": [[2.136, 5.76, -13.734], [-2.42, 6.294, -13.685], [-5.108, 9.115, -13.526], [0.143, 3.743, -13.698], [-3.235, 11.07, -13.521], [-0.408, 8.325, -13.656], [-0.077, 5.994, -12.211], [0.093, 1.717, -12.041], [-2.09, 3.954, -12.103], [2.075, 3.808, -11.923], [-2.14, 8.074, -11.827], [-4.088, 6.009, -11.816], [-5.984, 7.868, -11.414], [-4.016, 9.952, -11.343], [-0.07, 3.934, -10.703], [1.933, 5.978, -10.445], [-2.011, 6.08, -10.366], [1.879, 1.956, -10.039], [-1.894, 9.732, -9.987], [-0.172, 0.254, -9.592], [-0.158, 2.521, -8.661], [0.008, 6.007, -8.679], [-3.892, 5.956, -8.595], [-4.027, 9.83, -8.574], [0.026, 7.996, -7.173], [-4.031, 11.911, -7.155], [-4.014, 7.844, -7.056], [-0.007, 4.25, -6.947], [-1.976, 8.02, -5.691], [-6.054, 8.028, -5.704], [2.047, 4.027, -5.662], [-2.047, 4.019, -5.64], [-2.007, 6.022, -4.256], [-2.007, 10.037, -4.256], [2.007, 2.007, -4.256], [2.007, 6.022, -4.256], [0.0, 6.022, -2.844], [-4.015, 6.022, -2.844], [-4.015, 10.037, -2.844], [0.0, 2.007, -2.844], [0.0, 8.029, -1.422], [-4.015, 8.029, -1.422], [0.0, 0.0, -1.422], [0.0, 4.015, -1.422], [-2.007, 8.029, 0.0], [-6.022, 8.029, 0.0], [2.007, 4.015, 0.0], [-2.007, 4.015, 0.0], [-2.007, 6.022, 1.411], [-2.007, 10.037, 1.411], [2.007, 2.007, 1.411], [2.007, 6.022, 1.411], [0.0, 6.022, 2.822], [-4.015, 6.022, 2.822], [-4.015, 10.037, 2.822], [0.0, 2.007, 2.822], [0.0, 8.029, 4.245], [-4.015, 8.029, 4.245], [0.0, 0.0, 4.245], [0.0, 4.015, 4.245], [-2.01, 8.003, 5.652], [-6.024, 8.027, 5.656], [1.989, 4.035, 5.693], [-2.0, 3.998, 5.674], [-2.029, 10.016, 7.036], [-6.03, 10.03, 7.074], [-1.966, 6.003, 7.081], [1.949, 6.04, 7.15], [-4.018, 5.979, 8.385], [-0.009, 1.963, 8.496], [-4.008, 10.037, 8.488], [-0.059, 6.113, 8.639], [-4.159, 7.962, 9.766], [0.054, 3.981, 9.878], [-4.044, 12.023, 9.968], [-4.125, 4.21, 10.096], [-1.989, 3.818, 11.316], [-6.009, 7.729, 11.326], [1.995, 3.904, 11.395], [-2.625, 7.679, 11.741], [-4.924, 5.285, 12.304], [-6.081, 9.841, 12.84], [1.718, 5.919, 12.862], [-0.168, 4.29, 13.043], [-2.22, 5.673, 13.092], [-4.457, 8.015, 13.405], [-0.32, 7.312, 13.72], [-2.79, 9.837, 13.874], [0.079, 2.255, 14.37], [-2.176, 3.582, 15.0], [-6.801, 7.99, 15.049], [-4.482, 5.567, 15.145], [-5.056, 10.243, 15.145], [-2.466, 7.499, 15.224], [0.472, 5.148, 15.237], [2.698, 4.638, 16.462], [-4.738, 7.99, 16.616], [-0.141, 7.348, 16.661], [-2.735, 9.984, 16.659], [0.767, 2.816, 16.647], [-2.025, 5.432, 16.692], [-2.386, 7.725, 17.931], [0.282, 5.019, 17.884], [-5.039, 10.37, 17.846], [-4.374, 5.7, 17.853], [-1.68, 2.993, 17.73], [-7.065, 8.403, 17.8], [-2.041, 5.335, 19.33], [0.616, 2.681, 19.32], [-4.739, 8.043, 19.319], [-0.017, 7.372, 19.318], [2.646, 4.703, 19.286], [-2.712, 10.084, 19.308], [-1.728, 3.018, 20.645], [-7.068, 8.381, 20.625], [-4.355, 5.685, 20.682], [0.292, 5.04, 20.643], [-5.064, 10.38, 20.639], [-2.366, 7.686, 20.649], [-2.016, 5.349, 22.033], [0.561, 2.758, 22.004], [-4.682, 7.994, 21.988], [-0.024, 7.345, 22.029], [2.577, 4.755, 21.987], [-2.673, 10.0, 21.981], [-1.738, 3.038, 23.641], [-7.065, 8.369, 23.368], [-4.359, 5.677, 23.53], [0.298, 5.039, 23.662], [-5.07, 10.385, 23.346], [-2.382, 7.697, 23.579]]}}, {"contact_face": "(001)", "contact_strains_percent": [5.8, -1.6], "area_angstrom2": 64.5, "formula": "Al23As32Ga17Pt46V18", "electron_barrier_eV": 0.91, "hole_barrier_eV": 0.83, "interface_energy_J_per_m2": 0.61, "rough_electron_barriers_at_the_semiconductors_upper_and_lower_faces_from_the_field_in_its_middle_eV": [1.06, 0.76], "k_mesh": [4, 4, 1], "largest_force_eV_per_angstrom": 0.029, "relaxation_settled": true, "thickest_mixed_layer_angstrom": 1.7, "contact_atoms": 64, "contact_atoms_over_3.6_angstrom_from_the_semiconductors": 38, "structure_from_the_learned_potential": {"lattice_angstrom": [[8.029, 0.0, 0.0], [0.0, 8.029, 0.0], [1.13, 0.363, 39.254]], "species": ["V", "V", "V", "V", "V", "V", "Pt", "Pt", "Pt", "Pt", "Pt", "Pt", "Pt", "Pt", "Pt", "Pt", "Pt", "Pt", "Al", "Al", "Al", "Ga", "Al", "Al", "As", "As", "As", "As", "Ga", "Ga", "Ga", "Ga", "As", "As", "As", "As", "Al", "Al", "Al", "Al", "As", "As", "As", "As", "Ga", "Ga", "Ga", "Ga", "As", "As", "As", "As", "Al", "Al", "Al", "Al", "As", "As", "As", "As", "Ga", "Ga", "Ga", "Ga", "As", "As", "As", "As", "Al", "Al", "Al", "Al", "As", "As", "As", "As", "Ga", "Ga", "Ga", "Ga", "As", "As", "As", "As", "Pt", "Al", "Pt", "Al", "Pt", "Al", "Al", "Al", "Al", "Pt", "Pt", "Pt", "Pt", "Pt", "Pt", "Pt", "V", "V", "V", "V", "V", "V", "Pt", "Pt", "Pt", "Pt", "Pt", "Pt", "Pt", "Pt", "Pt", "Pt", "Pt", "Pt", "V", "V", "V", "V", "V", "V", "Pt", "Pt", "Pt", "Pt", "Pt", "Pt", "Pt", "Pt", "Pt", "Pt", "Pt", "Pt"], "cartesian_positions_angstrom": [[7.528, 1.079, -14.157], [7.522, 6.428, -14.171], [7.523, 3.742, -14.173], [3.51, 3.741, -14.175], [3.512, 1.073, -14.145], [3.506, 6.433, -14.161], [5.503, 5.095, -12.881], [1.481, 5.089, -12.871], [1.472, 7.755, -12.873], [5.518, 7.764, -12.854], [5.522, 2.4, -12.83], [1.501, 2.391, -12.817], [3.548, 3.759, -11.312], [7.574, 3.751, -11.309], [3.572, 1.102, -11.123], [3.49, 6.423, -11.196], [7.478, 6.416, -11.158], [7.527, 1.091, -11.082], [1.593, 5.062, -10.316], [5.6, 5.029, -10.328], [5.527, 7.722, -10.332], [1.54, 7.767, -10.341], [5.65, 2.437, -10.171], [1.654, 2.433, -10.169], [0.1, 6.058, -8.6], [4.151, 6.116, -8.612], [7.883, 1.958, -8.536], [3.852, 1.977, -8.534], [7.962, 4.024, -7.132], [3.968, 4.051, -7.14], [0.088, 0.006, -7.08], [4.095, 0.042, -7.056], [6.094, -0.009, -5.662], [5.974, 4.023, -5.698], [2.071, -0.01, -5.66], [1.964, 4.025, -5.712], [6.022, 6.022, -4.256], [6.022, 2.007, -4.256], [2.007, 6.022, -4.256], [2.007, 2.007, -4.256], [0.0, 6.022, -2.844], [0.0, 2.007, -2.844], [4.015, 6.022, -2.844], [4.015, 2.007, -2.844], [0.0, 0.0, -1.422], [0.0, 4.015, -1.422], [4.015, 0.0, -1.422], [4.015, 4.015, -1.422], [6.022, 0.0, 0.0], [6.022, 4.015, 0.0], [2.007, 0.0, 0.0], [2.007, 4.015, 0.0], [6.022, 6.022, 1.411], [6.022, 2.007, 1.411], [2.007, 6.022, 1.411], [2.007, 2.007, 1.411], [0.0, 6.022, 2.822], [0.0, 2.007, 2.822], [4.015, 6.022, 2.822], [4.015, 2.007, 2.822], [0.0, 0.0, 4.245], [0.0, 4.015, 4.245], [4.015, 0.0, 4.245], [4.015, 4.015, 4.245], [6.018, -0.022, 5.669], [6.016, 4.011, 5.683], [2.008, 0.01, 5.653], [2.018, 4.018, 5.683], [2.001, 6.05, 7.068], [6.002, 1.984, 7.074], [2.044, 1.995, 7.087], [6.008, 6.017, 7.114], [0.002, 1.932, 8.438], [0.012, 5.999, 8.494], [3.977, 6.101, 8.518], [4.032, 1.957, 8.555], [7.959, 3.92, 9.835], [3.957, 4.042, 9.839], [0.026, 8.007, 9.93], [4.053, 8.027, 10.128], [5.98, 4.402, 11.139], [1.913, 3.85, 11.316], [1.948, 7.968, 11.452], [6.187, 0.064, 11.558], [1.636, 5.881, 12.822], [7.179, 6.196, 12.871], [1.793, 1.843, 13.048], [7.341, 1.475, 13.386], [5.662, 4.01, 13.454], [3.249, 4.032, 13.451], [0.593, 3.956, 14.24], [4.603, 1.85, 14.245], [4.669, 6.223, 14.412], [0.643, 7.693, 14.593], [3.212, 0.103, 15.322], [6.096, 0.138, 15.37], [6.928, 5.541, 15.442], [2.502, 5.485, 15.49], [2.554, 2.754, 15.561], [6.749, 2.786, 15.585], [4.659, 4.147, 16.856], [0.62, 1.389, 16.935], [0.614, 6.833, 17.034], [0.632, 4.068, 17.065], [4.633, 1.562, 17.077], [4.617, 6.713, 17.093], [6.656, 2.774, 18.236], [2.62, 2.778, 18.223], [6.655, 5.462, 18.179], [2.61, 5.463, 18.196], [6.634, 0.101, 18.17], [2.636, 0.106, 18.15], [4.637, 4.121, 19.621], [0.622, 4.12, 19.67], [4.633, 6.798, 19.662], [0.622, 6.796, 19.662], [4.635, 1.437, 19.666], [0.626, 1.435, 19.639], [2.631, 5.451, 21.016], [6.644, 5.451, 21.008], [2.628, 0.104, 21.007], [6.648, 0.103, 21.013], [2.632, 2.78, 21.02], [6.644, 2.78, 21.019], [4.636, 4.112, 22.316], [0.623, 4.111, 22.339], [4.638, 6.791, 22.331], [0.623, 6.792, 22.337], [4.638, 1.44, 22.34], [0.622, 1.44, 22.33], [2.635, 5.45, 23.729], [6.641, 5.45, 23.722], [2.632, 0.101, 23.724], [6.644, 0.1, 23.735], [2.632, 2.776, 23.759], [6.641, 2.776, 23.753]]}, "structure_relaxed_in_r2scan": {"lattice_angstrom": [[8.029, 0.0, 0.0], [0.0, 8.029, 0.0], [1.08, 0.367, 39.233]], "species": ["V", "V", "V", "V", "V", "V", "Pt", "Pt", "Pt", "Pt", "Pt", "Pt", "Pt", "Pt", "Pt", "Pt", "Pt", "Pt", "Al", "Al", "Al", "Ga", "Al", "Al", "As", "As", "As", "As", "Ga", "Ga", "Ga", "Ga", "As", "As", "As", "As", "Al", "Al", "Al", "Al", "As", "As", "As", "As", "Ga", "Ga", "Ga", "Ga", "As", "As", "As", "As", "Al", "Al", "Al", "Al", "As", "As", "As", "As", "Ga", "Ga", "Ga", "Ga", "As", "As", "As", "As", "Al", "Al", "Al", "Al", "As", "As", "As", "As", "Ga", "Ga", "Ga", "Ga", "As", "As", "As", "As", "Pt", "Al", "Pt", "Al", "Pt", "Al", "Al", "Al", "Al", "Pt", "Pt", "Pt", "Pt", "Pt", "Pt", "Pt", "V", "V", "V", "V", "V", "V", "Pt", "Pt", "Pt", "Pt", "Pt", "Pt", "Pt", "Pt", "Pt", "Pt", "Pt", "Pt", "V", "V", "V", "V", "V", "V", "Pt", "Pt", "Pt", "Pt", "Pt", "Pt", "Pt", "Pt", "Pt", "Pt", "Pt", "Pt"], "cartesian_positions_angstrom": [[7.583, 1.101, -14.181], [7.581, 6.423, -14.186], [7.582, 3.742, -14.166], [3.57, 3.741, -14.181], [3.572, 1.099, -14.166], [3.571, 6.425, -14.175], [5.559, 5.105, -12.881], [1.537, 5.097, -12.868], [1.542, 7.757, -12.944], [5.58, 7.768, -12.922], [5.573, 2.405, -12.836], [1.554, 2.394, -12.819], [3.588, 3.773, -11.317], [7.628, 3.763, -11.31], [3.61, 1.12, -11.186], [3.548, 6.432, -11.271], [7.531, 6.421, -11.239], [7.557, 1.109, -11.163], [1.636, 5.094, -10.288], [5.641, 5.056, -10.311], [5.566, 7.744, -10.441], [1.568, 7.788, -10.459], [5.668, 2.456, -10.175], [1.666, 2.451, -10.162], [0.007, 6.027, -8.581], [4.048, 6.074, -8.601], [7.823, 1.973, -8.529], [3.802, 1.992, -8.528], [7.952, 4.022, -7.124], [3.96, 4.046, -7.13], [0.041, -0.009, -7.1], [4.053, 0.021, -7.085], [6.056, -0.008, -5.669], [5.965, 4.018, -5.685], [2.035, -0.009, -5.669], [1.954, 4.019, -5.7], [6.022, 6.022, -4.256], [6.022, 2.007, -4.256], [2.007, 6.022, -4.256], [2.007, 2.007, -4.256], [0.0, 6.022, -2.844], [0.0, 2.007, -2.844], [4.015, 6.022, -2.844], [4.015, 2.007, -2.844], [0.0, 0.0, -1.422], [0.0, 4.015, -1.422], [4.015, 0.0, -1.422], [4.015, 4.015, -1.422], [6.022, 0.0, 0.0], [6.022, 4.015, 0.0], [2.007, 0.0, 0.0], [2.007, 4.015, 0.0], [6.022, 6.022, 1.411], [6.022, 2.007, 1.411], [2.007, 6.022, 1.411], [2.007, 2.007, 1.411], [0.0, 6.022, 2.822], [0.0, 2.007, 2.822], [4.015, 6.022, 2.822], [4.015, 2.007, 2.822], [0.0, 0.0, 4.245], [0.0, 4.015, 4.245], [4.015, 0.0, 4.245], [4.015, 4.015, 4.245], [6.013, -0.031, 5.664], [6.007, 4.008, 5.679], [2.007, 0.004, 5.653], [2.017, 4.018, 5.682], [1.984, 6.046, 7.092], [5.995, 1.976, 7.072], [2.046, 1.994, 7.093], [5.995, 6.008, 7.127], [-0.003, 1.917, 8.422], [-0.011, 5.963, 8.52], [3.962, 6.105, 8.547], [4.032, 1.966, 8.57], [7.952, 3.861, 9.864], [3.998, 4.049, 9.88], [-0.027, 7.999, 9.912], [4.063, 8.044, 10.14], [6.024, 4.46, 11.195], [1.925, 3.763, 11.301], [1.903, 7.952, 11.429], [6.168, 0.126, 11.552], [1.644, 5.817, 12.74], [7.154, 6.244, 12.866], [1.835, 1.808, 13.038], [7.375, 1.4, 13.439], [5.608, 4.041, 13.529], [3.224, 4.032, 13.478], [0.628, 3.993, 14.288], [4.64, 1.85, 14.277], [4.674, 6.267, 14.421], [0.696, 7.614, 14.509], [3.238, 0.125, 15.352], [6.157, 0.149, 15.399], [6.956, 5.548, 15.436], [2.517, 5.504, 15.494], [2.574, 2.748, 15.551], [6.839, 2.781, 15.54], [4.665, 4.159, 16.852], [0.645, 1.371, 16.916], [0.639, 6.882, 16.992], [0.642, 4.112, 17.085], [4.656, 1.543, 17.099], [4.632, 6.749, 17.109], [6.666, 2.781, 18.199], [2.627, 2.788, 18.205], [6.661, 5.468, 18.155], [2.633, 5.475, 18.186], [6.658, 0.111, 18.167], [2.654, 0.12, 18.146], [4.662, 4.129, 19.6], [0.635, 4.13, 19.659], [4.65, 6.809, 19.65], [0.632, 6.803, 19.646], [4.651, 1.448, 19.66], [0.634, 1.446, 19.626], [2.642, 5.464, 20.987], [6.662, 5.469, 20.984], [2.639, 0.11, 20.983], [6.659, 0.107, 20.994], [2.642, 2.79, 20.992], [6.66, 2.788, 20.993], [4.647, 4.122, 22.292], [0.638, 4.12, 22.327], [4.648, 6.799, 22.314], [0.632, 6.795, 22.316], [4.647, 1.454, 22.328], [0.633, 1.454, 22.308], [2.648, 5.462, 23.704], [6.651, 5.46, 23.694], [2.639, 0.11, 23.655], [6.657, 0.109, 23.667], [2.645, 2.786, 23.739], [6.653, 2.786, 23.727]]}}, {"contact_face": "(010)", "contact_strains_percent": [4.3, 1.8], "area_angstrom2": 48.4, "formula": "Al13As25Ga13Pt33V15", "electron_barrier_eV": 1.1, "hole_barrier_eV": 0.64, "interface_energy_J_per_m2": 0.99, "k_mesh": [6, 4, 1], "largest_force_eV_per_angstrom": 0.073, "relaxation_settled": true, "thickest_mixed_layer_angstrom": 2.9, "contact_atoms": 48, "contact_atoms_over_3.6_angstrom_from_the_semiconductors": 26, "structure_from_the_learned_potential": {"lattice_angstrom": [[4.015, 4.015, 0.0], [-8.029, 4.015, 0.0], [1.775, -0.191, 38.16]], "species": ["Pt", "Pt", "V", "V", "Pt", "Pt", "Al", "Pt", "V", "Pt", "Pt", "Pt", "As", "As", "Al", "Al", "Pt", "Al", "As", "As", "As", "Ga", "Ga", "Ga", "As", "As", "As", "Al", "Al", "Al", "As", "As", "As", "Ga", "Ga", "Ga", "As", "As", "As", "Al", "Al", "Al", "As", "As", "As", "Ga", "Ga", "Ga", "As", "As", "As", "Al", "Al", "Al", "As", "As", "As", "Ga", "Ga", "Ga", "Ga", "As", "As", "Pt", "Pt", "Pt", "Pt", "V", "V", "Pt", "V", "Pt", "V", "Pt", "Pt", "V", "V", "Pt", "Pt", "Pt", "Pt", "V", "V", "Pt", "Pt", "Pt", "Pt", "V", "V", "Pt", "Pt", "Pt", "Pt", "V", "V", "Pt", "Pt", "Pt", "Pt"], "cartesian_positions_angstrom": [[2.441, 3.942, -14.523], [-1.598, 3.907, -14.521], [-3.57, 5.937, -14.498], [-5.621, 3.888, -14.432], [-3.553, 1.891, -14.442], [0.336, 1.903, -14.431], [0.424, 3.903, -12.91], [-5.492, 5.859, -12.76], [-1.61, 1.903, -12.707], [-1.65, 5.978, -12.543], [-3.588, 3.846, -12.452], [-7.574, 4.093, -12.216], [-1.427, 3.808, -11.128], [2.225, 4.081, -11.072], [-3.664, 5.914, -10.996], [-5.279, 3.418, -10.577], [-6.078, 5.645, -10.09], [-1.923, 2.013, -9.551], [-4.143, 2.103, -8.612], [-4.089, 5.985, -8.548], [0.177, 1.939, -8.41], [-0.016, 4.04, -7.135], [-3.994, 4.007, -7.104], [-4.027, 7.986, -7.054], [-6.008, 3.997, -5.662], [1.983, 4.029, -5.667], [-2.0, 4.02, -5.673], [-2.007, 6.022, -4.256], [2.007, 2.007, -4.256], [-2.007, 2.007, -4.256], [0.0, 6.022, -2.844], [-4.015, 6.022, -2.844], [0.0, 2.007, -2.844], [-4.015, 4.015, -1.422], [0.0, 0.0, -1.422], [0.0, 4.015, -1.422], [-6.022, 4.015, 0.0], [2.007, 4.015, 0.0], [-2.007, 4.015, 0.0], [-2.007, 6.022, 1.411], [2.007, 2.007, 1.411], [-2.007, 2.007, 1.411], [0.0, 6.022, 2.822], [-4.015, 6.022, 2.822], [0.0, 2.007, 2.822], [-4.015, 4.015, 4.245], [0.0, 0.0, 4.245], [0.0, 4.015, 4.245], [-6.03, 4.027, 5.668], [2.015, 3.97, 5.673], [-2.003, 4.009, 5.677], [-1.948, 1.97, 7.048], [-2.154, 6.039, 7.066], [-5.96, 5.996, 7.147], [-4.029, 2.048, 8.288], [0.028, 2.011, 8.559], [-4.057, 6.291, 8.63], [-3.996, 4.09, 9.539], [0.201, 4.176, 9.731], [2.315, 3.617, 10.963], [0.193, 1.574, 10.998], [-2.033, 3.969, 11.113], [-5.714, 3.491, 11.18], [0.2, 3.752, 12.54], [-1.836, 1.769, 12.542], [-5.835, 5.682, 12.578], [-3.86, 7.69, 12.648], [-3.832, 3.73, 12.816], [-1.817, 5.735, 12.852], [0.166, 5.766, 14.48], [2.17, 3.734, 14.459], [-3.794, 5.67, 14.514], [0.166, 1.744, 14.504], [-1.827, 3.742, 14.563], [-5.812, 3.7, 14.581], [-3.82, 3.712, 16.365], [-1.816, 5.72, 16.362], [-5.903, 5.807, 16.352], [-3.905, 7.801, 16.346], [0.243, 3.68, 16.364], [-1.776, 1.659, 16.364], [0.185, 1.713, 18.19], [2.193, 3.723, 18.193], [-1.872, 3.774, 18.194], [0.13, 5.785, 18.192], [-3.78, 5.685, 18.176], [-5.792, 3.68, 18.177], [-3.832, 3.728, 20.009], [-1.828, 5.73, 20.014], [-5.891, 5.786, 20.024], [-3.876, 7.788, 20.024], [0.233, 3.676, 20.027], [-1.766, 1.665, 20.025], [0.184, 1.714, 21.84], [2.2, 3.72, 21.859], [-1.899, 3.789, 21.854], [0.145, 5.796, 21.84], [-3.792, 5.671, 21.853], [-5.763, 3.667, 21.848]]}, "structure_relaxed_in_r2scan": {"lattice_angstrom": [[4.015, 4.015, 0.0], [-8.029, 4.015, 0.0], [1.784, -0.204, 38.148]], "species": ["Pt", "Pt", "V", "V", "Pt", "Pt", "Al", "Pt", "V", "Pt", "Pt", "Pt", "As", "As", "Al", "Al", "Pt", "Al", "As", "As", "As", "Ga", "Ga", "Ga", "As", "As", "As", "Al", "Al", "Al", "As", "As", "As", "Ga", "Ga", "Ga", "As", "As", "As", "Al", "Al", "Al", "As", "As", "As", "Ga", "Ga", "Ga", "As", "As", "As", "Al", "Al", "Al", "As", "As", "As", "Ga", "Ga", "Ga", "Ga", "As", "As", "Pt", "Pt", "Pt", "Pt", "V", "V", "Pt", "V", "Pt", "V", "Pt", "Pt", "V", "V", "Pt", "Pt", "Pt", "Pt", "V", "V", "Pt", "Pt", "Pt", "Pt", "V", "V", "Pt", "Pt", "Pt", "Pt", "V", "V", "Pt", "Pt", "Pt", "Pt"], "cartesian_positions_angstrom": [[2.428, 3.956, -14.541], [-1.605, 3.906, -14.542], [-3.595, 5.957, -14.48], [-5.638, 3.924, -14.398], [-3.551, 1.912, -14.431], [0.33, 1.909, -14.406], [0.407, 3.924, -12.924], [-5.524, 5.889, -12.697], [-1.612, 1.918, -12.715], [-1.657, 5.973, -12.567], [-3.585, 3.856, -12.458], [-7.613, 4.033, -12.304], [-1.424, 3.822, -11.123], [2.194, 4.073, -11.096], [-3.656, 5.912, -10.99], [-5.306, 3.432, -10.615], [-6.058, 5.642, -10.029], [-1.947, 2.007, -9.569], [-4.169, 2.094, -8.616], [-4.05, 5.986, -8.54], [0.157, 1.939, -8.394], [-0.008, 4.043, -7.133], [-3.987, 3.994, -7.103], [-4.018, 7.978, -7.048], [-5.999, 3.999, -5.661], [1.984, 4.027, -5.668], [-1.994, 4.017, -5.673], [-2.007, 6.022, -4.256], [2.007, 2.007, -4.256], [-2.007, 2.007, -4.256], [0.0, 6.022, -2.844], [-4.015, 6.022, -2.844], [0.0, 2.007, -2.844], [-4.015, 4.015, -1.422], [0.0, 0.0, -1.422], [0.0, 4.015, -1.422], [-6.022, 4.015, 0.0], [2.007, 4.015, 0.0], [-2.007, 4.015, 0.0], [-2.007, 6.022, 1.411], [2.007, 2.007, 1.411], [-2.007, 2.007, 1.411], [0.0, 6.022, 2.822], [-4.015, 6.022, 2.822], [0.0, 2.007, 2.822], [-4.015, 4.015, 4.245], [0.0, 0.0, 4.245], [0.0, 4.015, 4.245], [-6.03, 4.031, 5.662], [2.013, 3.975, 5.67], [-2.001, 4.007, 5.67], [-1.94, 1.977, 7.053], [-2.155, 6.037, 7.055], [-5.952, 6.0, 7.144], [-4.031, 2.07, 8.279], [0.039, 2.007, 8.574], [-4.042, 6.334, 8.618], [-4.006, 4.127, 9.512], [0.213, 4.189, 9.707], [2.287, 3.626, 11.024], [0.197, 1.555, 11.021], [-2.016, 3.982, 11.075], [-5.718, 3.475, 11.144], [0.165, 3.737, 12.564], [-1.851, 1.773, 12.532], [-5.84, 5.666, 12.601], [-3.839, 7.684, 12.679], [-3.827, 3.738, 12.796], [-1.832, 5.736, 12.848], [0.168, 5.77, 14.474], [2.159, 3.725, 14.475], [-3.791, 5.658, 14.535], [0.157, 1.751, 14.506], [-1.842, 3.754, 14.562], [-5.781, 3.668, 14.597], [-3.801, 3.699, 16.392], [-1.806, 5.706, 16.387], [-5.916, 5.806, 16.339], [-3.91, 7.806, 16.335], [0.232, 3.689, 16.357], [-1.781, 1.669, 16.353], [0.181, 1.717, 18.198], [2.188, 3.723, 18.193], [-1.868, 3.767, 18.206], [0.137, 5.772, 18.202], [-3.781, 5.686, 18.163], [-5.794, 3.678, 18.16], [-3.841, 3.73, 20.008], [-1.835, 5.74, 20.014], [-5.886, 5.776, 20.008], [-3.872, 7.778, 20.016], [0.238, 3.674, 20.043], [-1.767, 1.658, 20.03], [0.19, 1.706, 21.835], [2.2, 3.718, 21.858], [-1.908, 3.784, 21.842], [0.136, 5.803, 21.854], [-3.803, 5.677, 21.859], [-5.762, 3.676, 21.84]]}}], "notes_on_the_results": {"notes": ["in all of its cells the two crystals have mixed, so the interface isn't abrupt: the barrier there is that of the mixed layer found, and not of the contact's own crystal and face, and the interface energy includes the heat of that reaction, as far as this thin cell and short search let it go", "the search could add or remove atoms at the chemical potentials given, as if from a reservoir, and the interface energy includes what that gained; had the two crystals been their only source, with pure elements left over or the alloy's proportions shifted, the same cells would give 1.43 J/m², or less if those elements reacted in turn", "along (001) this ordered alloy is a stack of pure planes, and the search tried only three of each face's four endings, so which parent compound's layer meets the contact, and a surplus of up to a plane, may come from that limit or from only a slight preference"]}, "run_times": ["structure search with the learned potential PET-MAD, 7 runs (99 to 195 atoms): 508 to 2,109 s each on 16 vCPUs (AMD EPYC).", "r²SCAN relaxation in our DFT code, 4 runs (99 to 195 atoms): 177 to 354 s each on 16 vCPUs (AMD EPYC, Intel Xeon).", "r²SCAN single point in our DFT code (195 atoms): 855 s on 60 vCPUs (Intel Xeon).", "r²SCAN single point in our DFT code, 3 runs (99 to 136 atoms): 192 to 262 s each on 16 vCPUs (AMD EPYC)."]}